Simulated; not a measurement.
{"formula": "Ni2Mo3O8", "space_group": "P6_3mc", "property": "the band gap in LAK, TASK, mTASK or HLE17, semilocal stand-ins for a hybrid", "method": {"name": "a meta-GGA made for gaps, starting from the crystal as relaxed in r²SCAN+U (U = 2.4 eV on Ni and 2.7 eV on Mo)", "program": "VASP 6.6.1", "settings": {"functional": "HLE17"}, "run_in": "HLE17", "in_general": "Each meta-GGA is self-consistent on the ground state's structure and magnetic order, without spin–orbit coupling. Against measured gaps, our mean signed errors for s–p semiconductors and for insulators over 4.5 eV were: TASK +0.1 and −0.5 eV, mTASK +0.4 and +0.5, LAK −0.2 and −2.4, HLE17 −0.3 and −1.7, and r²SCAN −0.6 and −2.5. All were low for oxides with empty d shells, and TASK averaged −0.7 in oxides and fluorides. VASP gives the levels, and our own scripts find the band edges. Any check in GPAW calls Libxc through a wrapper of our own for LAK and HLE17, and makes some of its PAW files afresh.", "caveats": ["HLE17's authors scaled its exchange and correlation empirically, partly to match semiconductors' measured band gaps, and this crystal may have been among those used."]}, "values": {"band_gap_in_HLE17_in_eV": 1.09, "excess_of_the_least_direct_gap_over_the_band_gap_in_HLE17_in_eV": 0.06}, "structure": {"cell": {"a": 5.745, "c": 9.937}, "sites": [["Ni", "2b", "1/3", "2/3", 0], ["Ni", "2b", "1/3", "2/3", 0.438], ["Mo", "6c", 0.1455, 0.8545, 0.7007], ["O", "2a", 0, 0, 0.0584], ["O", "2b", "1/3", "2/3", 0.8027], ["O", "6c", 0.1691, 0.8309, 0.3165], ["O", "6c", 0.4886, 0.5114, 0.5843]], "relaxed_in": "r²SCAN+U (U = 2.4 eV on Ni and 2.7 eV on Mo)", "starting_structure": "a calculated one from the Materials Cloud three-dimensional crystals database, as copied in the data set Massive Atomic Diversity"}, "notes_on_the_results": {"notes": ["Band gap in HLE17, by VASP, on the structure and in the magnetic order that r²SCAN+U gave: 1.09 eV, indirect, from M to a point near k = (0.33, 0.29, 0). Both edges belong to the minority spin. The least direct gap within one spin is 1.16 eV, at M. It has no U, but was started by a run in r²SCAN with one, in the ground state's filling of the d orbitals, and kept that filling. Here k is in the reciprocal axes of the conventional cell.", "Band gap in r²SCAN+U itself, by our DFT code in the ground state: 2.25 eV, indirect, from M to K.", "Moments within atomic spheres in HLE17: Ni 1.62 μB (r²SCAN+U has 1.69)."]}, "run_times": {"this_calculation": ["VASP, HLE17 ground state and band-edge search, including its r²SCAN+U start (26 atoms, 48 k-points, spin-polarised): 45 min on 16 vCPUs (AMD EPYC)."]}}